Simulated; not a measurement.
{"title": "HF breaking the Si–N back bond (to *N) of (*N)₂(*NH)SiCl, on β-Si₃N₄(0001) with 6.0 NH₂ and 6.0 NH per nm²", "sort": "cleavage of a back bond", "process": "chemical etching, by neutral molecules or atoms in a vacuum, with no ions, light or solvent", "equation": "(*N)₂(*NH)SiCl + HF(g) → (*N)(*NH)SiClF + *NH", "notation": "A star marks an atom that is bound to the rest of the solid, a dot a dangling bond, and (g) one molecule or atom in the gas.", "surface": "β-Si₃N₄(0001) with 6.0 NH₂ and 6.0 NH per nm². On the reacting Si atom, Cl took the place of NH₂.", "molecules": ["HF, hydrogen fluoride"], "series": [{"series": "A molecule breaks one of a surface atom's bonds (the proton's relay: none; the surface: β-Si₃N₄(0001) with 6.0 NH₂ and 6.0 NH per nm²; the site: 1; the bond: to *N (a back bond); the atom's end groups: Cl; the atom's bonds to the solid: 3)", "what_changes": "the etchant", "here": "HF"}, {"series": "A molecule breaks one of a surface atom's bonds (the etchant: HF; the proton's relay: none; the surface: β-Si₃N₄(0001) with 6.0 NH₂ and 6.0 NH per nm²; the site: 1; the atom's end groups: Cl; the atom's bonds to the solid: 3; the kind of bond: one to the solid)", "what_changes": "the bond", "here": "to *N (a back bond)"}, {"series": "A molecule breaks one of a surface atom's bonds (the etchant: HF; the proton's relay: none; the surface: β-Si₃N₄(0001) with 6.0 NH₂ and 6.0 NH per nm²; the site: 1; the bond: to *N (a back bond); the atom's bonds to the solid: 3)", "what_changes": "the atom's end groups", "here": "Cl"}, {"series": "A molecule breaks one of a surface atom's bonds (the etchant: HF; the proton's relay: none; the atom's end groups: Cl; the atom's bonds to the solid: 3; the kind of bond: one to the solid)", "what_changes": "the surface and its site, and where an atom has unlike bonds the one that breaks", "here": "β-Si₃N₄(0001) with 6.0 NH₂ and 6.0 NH per nm²; site 1; (*N)₂(*NH)SiCl; bond to *N (a back bond)"}, {"series": "A molecule breaks one of a surface atom's bonds (the etchant: HF; the proton's relay: none; the surface: β-Si₃N₄(0001) with 6.0 NH₂ and 6.0 NH per nm²; the site: 1; the atom's end groups at first: Cl; the kind of bond: one to the solid; the earlier steps' gas: HCl)", "what_changes": "the number of earlier steps on that atom, and where an atom has unlike bonds the one that breaks", "here": "0, (*N)₂(*NH)SiCl, bond to *N (a back bond)"}], "method": {"slab": "The slab was cut from the bulk crystal, with five atomic planes. Its lowest layers are held at the bulk's places, and their cut bonds are capped with H. Its top was annealed with the learned potential PET-MAD-S 1.6, and r²SCAN+rVV10 then chose among several forms. For this record DFT relaxed all but the 60 held atoms of the slab's 157 (Si₄₅N₆₈H₄₃Cl), in a periodic cell of 13.16 by 13.16 Å at 120° (1.50 nm²) that is 22.5 Å high. The cell's sides and the held atoms' places were set beforehand, with our DFT code, another plane-wave PAW code.", "dft": "Plane-wave PAW DFT in VASP 6.6.1, with a cutoff of 500 eV, the Γ point alone, Gaussian smearing of 0.01 eV and a dipole correction. Each gas is one molecule in a box, at the same cutoff. The PAW datasets are VASP's Cl_h, F_GW_new, H_GW, N_GW_new and Si, whose projectors are applied in real space on slabs. Structures were converged on r²SCAN+rVV10's own forces, to 0.03 eV/Å unless a doubt says otherwise, by our optimiser, in which a learned potential only chooses the next point. A few later relaxations took BFGS steps instead. Each energy is then a single point from a fresh start, with its total moment held at a whole number. Where a closed shell on a slab had orbitals that polarise easily, or a narrow gap, a start with opposed moments was tried too, and a triplet if that won, if the gap was narrow or, in r²SCAN+rVV10, if one atom had filled and empty levels close together. A molecule with a small gap was tried at other total moments. Other methods began from r²SCAN+rVV10's moments, and on a slab kept an open shell's total. The lowest state is given, and that search can miss a lower one. The values in HSE06-D3(BJ), rev-vdW-DF2 and RPBE are such single points on r²SCAN+rVV10's structures, and not those methods' own minima or saddles. RPBE has no dispersion term, so can put a state that dispersion binds, as it does a large adsorbed molecule, far too high. Short launches in RPBE start each run, seed its spins, and print the charges of r²SCAN+rVV10's orbitals, which they then hold still. Their energies and forces, of which VASP can warn, aren't used. HSE06's exact exchange is on VASP's coarser grid (PRECFOCK = Fast), which by an estimate puts about 1% of such cases off by 0.02 to 0.05 eV, or over 10% of a small value.", "search": "Paths were searched with the potential PET-MAD (PET-MAD-S 1.6, learned from r²SCAN without spin), with D3(BJ) added. From 2 choices of reacting atoms it relaxed 152 poses with the bonds half made, tried to climb from 2 of them to saddles, and drove the bonds from 42 other starts, and found 2 paths, repeats included. 4 of the lowest paths were then tried in DFT. The record gives one that runs downhill from the gas if there is one, and otherwise the lowest, preferring those without side reactions. Each saddle has a negative curvature in DFT, and was followed down on both sides. A lower path, or another reaction altogether, may exist. Any barrier between the gas and the path's start wasn't searched for in DFT. Beside those counts, a second search from 22 new starts, with another learned potential, offered DFT two further paths. The path that is given came from it. The lowest product was also sought by a second search, from new starts. Adsorbed forms were then sought again, by 228 relaxations on PET-MAD, this time also keeping those in which a proton passes to a base. Some began on the nearby NH₂ groups, which was only tried for hydrogen halides. DFT relaxed 1 of the new forms, which gave the adsorbed complex.", "clusters": "A value “on a cluster” is the slab's in HSE06-D3(BJ), plus the named method's less HSE06-D3(BJ)'s on H11ClFN3Si3, which is cut from each structure around the reacting atoms, with H on its 9 cut bonds. A gas is its own cluster. Those runs are PySCF's, all-electron and scalar-relativistic (X2C), with density fitting and no counterpoise correction. The functionals are in x2c-TZVPPall with added diffuse functions, and the VV10 and rVV10 terms are evaluated on densities that were converged without them. CCSD(T) is on restricted Hartree–Fock orbitals in x2c-TZVPPall, with a frozen core, and without the empty natural orbitals that MP2 and HSE06 hardly fill. MP2 adds those orbitals and the step to x2c-QZVPPall with diffuse functions, without extrapolating. Whatever the cluster leaves out, such as most of a molecule's binding by dispersion, stays the hybrid's. In six steps of deposition, ωB97M-V's values on a cluster lay a mean 0.07 eV (6%) from its values on the whole slab in our DFT code, mostly binding more, and 0.19 eV (25%) for one adsorption.", "zero_point_terms": "They are harmonic, from the vibrations of 10 atoms at and around the reacting bonds, with all the others held. DFT's are from central differences of 0.03 Å, which soften the turning of an X–H, so that a free H₂'s or HF's reads up to about 200i cm⁻¹. "}, "known_errors": ["Where 17 saddles from the same search were set against experiments, mostly for small molecules on silicon and metals, r²SCAN+rVV10's energy from the gas was off by 0.38 eV on average (70% of their mean size), and too low in 16. Against seven measured activation energies of eliminations from silanes, halodisilanes and germanes in the gas, r²SCAN+rVV10 with zero-point terms was off by 0.18 eV on average (8%), and missed our mark on the changes between like reactions (0.28 eV off, or about 100% of their mean size). On those molecules ωB97M-V (7%) and CCSD(T) (5%) met our marks. The highest step of one atom's removal didn't predict the measured activation energies of eight whole etches of Si and SiO₂, and missed our mark. Three of those, all by halogens or their atoms, had a stage for which no path to a stable product was found, and the other five were off by 0.8 eV on average (about 80%). These checks, and any counts of repeated searches, are from calculations in our DFT code, another code. The quickest 26 of 28 steps that were searched afresh in both codes had the same sort of outcome, though in one a search found only a part of the path. Their r²SCAN+rVV10 barriers and other energies differed by a mean 0.018 eV (under 2%), and by at most 0.05 eV but for two reaction energies (0.13 and 0.28 eV), whose searches probably found different products. The other 2 weren't compared.", "In a random 44 steps with a whole barrier, a harder search from another seed moved that by a mean 0.04 eV (3%), and lowered no highest saddle by over 0.05 eV, but in two it found only a barrier 0.3 or 0.5 eV (5 or 48%) higher. Of eight with a partial or stray path, it lowered one by 1.05 eV (75% of those barriers' mean). Of 11 with no barrier, it gave a saddle in one. ", "Energies are electronic ones, extrapolated to no smearing, with no zero-point, thermal or entropy terms and no spin–orbit coupling. They hold for this slab and coverage, and the slab's size wasn't varied for this case.", "A lower adsorbed form may still lie nearby. "], "doubts": ["The crystal's own narrow channels run straight through the slab, to its held back.", "Some of these results are doubtful; see the notes after them."], "reacting_bonds": {"mechanism_searched": "The reacting Si atom gains F, and the N atom from which it parts gains H.", "site_and_mechanism": "directly", "bonds_to_form": ["Si85–F158", "N94–H159"], "bonds_to_break": ["F158–H159", "Si85–N94"]}, "outcome": "Two saddles were found on the path.", "values": [{"quantity": "barrier, for a later part of the step", "definition": "The energy of saddle 1 less that of the adsorbed complex. It's the path's largest rise from a minimum to a later saddle. The path itself starts 1.33 eV above the latter, and no barrier between those two was calculated.", "eV": {"r²SCAN+rVV10": 1.67, "CCSD(T) on a cluster": 1.85, "HSE06-D3(BJ)": 1.77, "rev-vdW-DF2": 1.62, "RPBE": 1.83, "ωB97M-V on a cluster": 1.73}, "agreement": "The slab's 3 methods with dispersion span 0.15 eV, or 9% of r²SCAN+rVV10's value.", "zero_point_term_to_add_eV": {"r²SCAN+rVV10": 0.05}}, {"quantity": "saddle's energy from the gas, for a later part of the step", "definition": "The energy of saddle 1 less that of the reactants apart. It's negative where the saddle lies below the gas's level.", "eV": {"r²SCAN+rVV10": 0.85, "CCSD(T) on a cluster": 1.1, "HSE06-D3(BJ)": 1.02, "rev-vdW-DF2": 0.85, "RPBE": 1.36, "ωB97M-V on a cluster": 0.95}, "agreement": "The slab's 3 methods with dispersion agree on the sign, and span 0.17 eV, or 20% of r²SCAN+rVV10's value. RPBE, without dispersion, has the same sign as r²SCAN+rVV10.", "zero_point_term_to_add_eV": {"r²SCAN+rVV10": 0.1}}, {"quantity": "reverse barrier, for a part of the step", "definition": "The energy of saddle 1 less that of the path's end. It's the largest such rise on the way back from the path's end.", "eV": {"r²SCAN+rVV10": 0.75, "CCSD(T) on a cluster": 0.8, "HSE06-D3(BJ)": 0.73, "rev-vdW-DF2": 0.54, "RPBE": 0.39, "ωB97M-V on a cluster": 0.72}, "agreement": "The slab's 3 methods with dispersion span 0.21 eV, or 28% of r²SCAN+rVV10's value.", "zero_point_term_to_add_eV": {"r²SCAN+rVV10": -0.02}}, {"quantity": "adsorption energy", "definition": "The energy of the adsorbed complex less that of the reactants apart. It's negative where the gas binds, before it reacts. Only places near the reacting sites were searched.", "eV": {"r²SCAN+rVV10": -0.82, "CCSD(T) on a cluster": -0.75, "HSE06-D3(BJ)": -0.76, "rev-vdW-DF2": -0.77, "RPBE": -0.48, "ωB97M-V on a cluster": -0.77}, "agreement": "The slab's 3 methods with dispersion agree on the sign, and span 0.06 eV, or 7% of r²SCAN+rVV10's value. RPBE, without dispersion, has the same sign as r²SCAN+rVV10.", "zero_point_term_to_add_eV": {"r²SCAN+rVV10": 0.05}}, {"quantity": "reaction energy", "definition": "The energy of the path's end less that of the reactants apart. It's negative where the step releases energy. The product is the minimum in which this path ends, and may not be the lowest.", "eV": {"r²SCAN+rVV10": 0.1, "CCSD(T) on a cluster": 0.3, "HSE06-D3(BJ)": 0.29, "rev-vdW-DF2": 0.3, "RPBE": 0.97, "ωB97M-V on a cluster": 0.24}, "agreement": "The slab's 3 methods with dispersion agree on the sign, and span 0.20 eV. RPBE, without dispersion, has the same sign as r²SCAN+rVV10.", "zero_point_term_to_add_eV": {"r²SCAN+rVV10": 0.12}}, {"quantity": "reaction energy to the lowest product found", "definition": "The same equation's energy, to the lowest product found, which was built from another halogen's product of this step, and relaxed by DFT. No path to that product was calculated. This case's series take this value. Its route or site: directly. In it N79 is bonded to H159, Si43 and Si67; Si85 is bonded to F158, N99, N94 and Cl157; F158 is bonded to Si85; H159 is bonded to N79.", "eV": {"r²SCAN+rVV10": -0.31, "HSE06-D3(BJ)": -0.06, "rev-vdW-DF2": -0.15, "RPBE": 0.07}, "agreement": "The slab's 3 methods with dispersion agree on the sign, and span 0.25 eV, or 81% of r²SCAN+rVV10's value. RPBE, without dispersion, has the opposite sign to r²SCAN+rVV10."}], "notes": ["Where two minima follow each other on the path, the saddle between them wasn't located. They can differ in conformation or in bonding.", "No rate is given, since the barrier or the vibrations that were calculated don't support one."], "states": {"about": "All of these are r²SCAN+rVV10's, unless a key names another method. An atom's number is its place in the cell, and a bonded neighbour is any atom within about 1.3 times the sum of the covalent radii, which at a saddle can be a mere contact. Energies count from the surface before the step, with any arriving gas far away. An imaginary wavenumber is from DFT's curvature along a direction that the optimiser's model gave, so its size is roughly a lower limit. Stiff vibrations are the harmonic ones above 1300 cm⁻¹, of the atoms around the reacting bonds alone. A slab's gap and edges are those of the whole thin slab at its k-points, surface states and underside included, so they aren't the material's own. Where a molecule has no bound empty level, its LUMO is a state of its box. The dipole is the whole cell's, and is positive where its positive end is on top. Bader's charges are from VASP's smooth valence density, in basins that critic2 found, and in tests lay up to 0.23 e from those of our DFT code (about 6% of Si's, and 10% of H's). ", "in_order": [{"state": "the surface before the step", "is": "a minimum", "lengths_Å": {"Si85–N94": 1.71}, "stiff_vibrations_per_cm": [3387], "bonded_neighbours_Å": {"Si85": "N99 1.69, N94 1.71, N79 1.72, Cl157 2.10", "N94": "Si85 1.71, Si88 1.73, Si91 1.73"}, "bader_charges_e": {"Si85": 3.05, "N94": -2.32}, "gap_eV": {"r²SCAN+rVV10": 3.92, "HSE06-D3(BJ)": 4.37}, "band_edges_from_the_vacuum_eV": {"r²SCAN+rVV10": {"highest_filled": -4.51, "lowest_empty": -0.59}, "HSE06-D3(BJ)": {"highest_filled": -5.14, "lowest_empty": -0.76}}, "dipole_e_Å": 0.53}, {"state": "the arriving gas", "is": "a molecule of HF", "lengths_Å": {"F158–H159": 0.92}, "stiff_vibrations_per_cm": [4055], "bonded_neighbours_Å": {"F158": "H159 0.92", "H159": "F158 0.92"}, "bader_charges_e": {"F158": -0.77, "H159": 0.77}, "homo_lumo_gap_eV": {"r²SCAN+rVV10": 9.72, "HSE06-D3(BJ)": 10.73}}, {"state": "the adsorbed complex", "is": "a minimum off the path, the lowest that was found with the gas whole, which may lie at another site", "energy_eV": -0.82, "lengths_Å": {"F158–H159": 1.05, "H159–N150": 1.41, "F158–H131": 1.99}, "stiff_vibrations_per_cm": [1827, 3378], "bonded_neighbours_Å": {"H131": "N98 1.02", "N150": "H153 1.02, H156 1.03, Si93 1.77", "F158": "H159 1.05", "H159": "F158 1.05"}, "bader_charges_e": {"H131": 0.5, "N150": -1.62, "F158": -0.81, "H159": 0.68, "sum over the atoms from the gas": -0.14}, "gap_eV": {"r²SCAN+rVV10": 4.19, "HSE06-D3(BJ)": 4.72}, "dipole_e_Å": 0.16}, {"state": "the path's start", "is": "a minimum", "energy_eV": 0.51, "lengths_Å": {"Si85–F158": 3.42, "N94–H159": 1.03, "F158–H159": 3.21, "Si85–N94": 1.84}}, {"state": "saddle 1", "is": "a saddle", "energy_eV": 0.85, "lengths_Å": {"Si85–F158": 2.24, "N94–H159": 1.04, "F158–H159": 1.87, "Si85–N94": 1.83}, "angles_deg": {"H159–F158–Si85": 62, "N94–Si85–F158": 77, "F158–H159–N94": 119, "Si85–N94–H159": 93}, "stiff_vibrations_per_cm": [3170, 3483], "bonded_neighbours_Å": {"Si85": "N99 1.68, N79 1.78, N94 1.83, Cl157 2.11, F158 2.24", "N94": "H159 1.04, Si88 1.83, Si85 1.83, Si91 1.85", "F158": "Si85 2.24", "H159": "N94 1.04"}, "bader_charges_e": {"Si85": 3.03, "N94": -2.08, "F158": -0.84, "H159": 0.52, "sum over the atoms from the gas": -0.32}, "gap_eV": {"r²SCAN+rVV10": 4.15, "HSE06-D3(BJ)": 4.69}, "dipole_e_Å": 0.14}, {"state": "intermediate 1", "is": "a minimum", "energy_eV": 0.73, "lengths_Å": {"Si85–F158": 1.8, "N94–H159": 1.03, "F158–H159": 2.05, "Si85–N94": 1.85}}, {"state": "intermediate 2", "is": "a minimum", "energy_eV": 0.38, "lengths_Å": {"Si85–F158": 1.67, "N94–H159": 1.03, "F158–H159": 3.73, "Si85–N94": 2.07}}, {"state": "saddle 2", "is": "a saddle", "energy_eV": 0.57, "lengths_Å": {"Si85–F158": 1.67, "N94–H159": 1.03, "F158–H159": 3.69, "Si85–N94": 2.06}, "angles_deg": {"H159–F158–Si85": 28, "N94–Si85–F158": 157, "F158–H159–N94": 80, "Si85–N94–H159": 94}, "imaginary_wavenumber_per_cm": 281, "stiff_vibrations_per_cm": [3354, 3483], "bonded_neighbours_Å": {"Si85": "F158 1.67, N99 1.72, N79 1.74, N94 2.06, Cl157 2.24", "N94": "H159 1.03, Si88 1.80, Si91 1.82, Si85 2.06", "F158": "Si85 1.67", "H159": "N94 1.03"}, "bader_charges_e": {"Si85": 3.07, "N94": -2.0, "F158": -0.88, "H159": 0.46, "sum over the atoms from the gas": -0.42}, "gap_eV": {"r²SCAN+rVV10": 4.04, "HSE06-D3(BJ)": 4.56}, "dipole_e_Å": 0.29}, {"state": "the path's end", "is": "a minimum", "energy_eV": 0.1, "lengths_Å": {"Si85–F158": 1.6, "N94–H159": 1.01, "F158–H159": 3.94, "Si85–N94": 3.05}, "stiff_vibrations_per_cm": [3364, 3542], "bonded_neighbours_Å": {"Si85": "F158 1.60, N99 1.67, N79 1.70, Cl157 2.10", "N94": "H159 1.01, Si91 1.70, Si88 1.71", "F158": "Si85 1.60", "H159": "N94 1.01"}, "bader_charges_e": {"Si85": 3.09, "N94": -2.0, "F158": -0.88, "H159": 0.43, "sum over the atoms from the gas": -0.45}, "gap_eV": {"r²SCAN+rVV10": 3.89, "HSE06-D3(BJ)": 4.33}, "dipole_e_Å": 0.59}]}, "structures": {"about": "Positions in Å of the reacting groups and the atoms that hold them, with the vacuum along +z. The minima and saddles are r²SCAN+rVV10's. The slab is periodic in its plane, so two bonded atoms may be printed a cell apart.", "the path's start": "N79 1.99 1.38 11.55; Si85 1.46 2.14 12.98; Si88 3.97 4.04 13.02; Si91 1.07 5.28 13.04; N94 2.17 3.80 13.30; N99 -0.17 2.40 12.94; Cl157 2.06 1.30 14.79; F158 -0.88 3.15 15.26; H159 2.11 3.81 14.33", "saddle 1": "N79 1.96 1.41 11.63; Si85 1.46 2.14 13.17; Si88 3.98 4.05 13.03; Si91 1.08 5.26 13.04; N94 2.19 3.81 13.34; N99 -0.19 2.34 12.91; Cl157 2.51 1.08 14.66; F158 0.68 2.84 15.14; H159 2.09 3.80 14.38", "saddle 2": "N79 1.93 1.34 11.60; Si85 1.28 1.88 13.12; Si88 3.94 3.99 13.00; Si91 1.07 5.14 12.99; N94 2.18 3.72 13.26; N99 -0.19 2.76 12.90; Cl157 2.43 1.51 15.00; F158 0.45 0.52 13.64; H159 2.12 3.74 14.29", "the path's end": "N79 1.87 1.22 11.56; Si85 0.97 1.29 13.00; Si88 3.97 4.06 13.06; Si91 1.15 5.25 13.05; N94 2.29 4.02 13.35; N99 -0.18 2.50 12.91; Cl157 1.92 1.32 14.87; F158 0.03 0.02 13.22; H159 2.03 3.32 14.03"}, "notes_on_the_results": {"doubts": ["The path's start lies 1.33 eV above the adsorbed complex. No path up to it was converged, so a higher saddle may lie there.", "At the path's start F158–H159 parted already. No saddle was located for that, and one may lie higher."]}, "run_times": ["search for the lowest product with the learned potential PET-MAD and D3(BJ) (159 atoms): 448 s on 16 vCPUs (Intel Xeon).", "search for the step's paths with the learned potential PET-MAD and D3(BJ) (159 atoms): 15,954 s on 16 vCPUs (AMD EPYC).", "starts for a second search with the learned potential PET-MAD and D3(BJ) (159 atoms): 585 s on 8 vCPUs (AMD EPYC).", "searches for saddles and their ends with a learned potential, and not DFT (159 atoms): 104 s on one shared H100.", "single points on a second search's paths with the learned potential PET-MAD and D3(BJ) (159 atoms): 351 s on 4 vCPUs (AMD EPYC).", "first guesses at the step's saddles with the learned potential PET-MAD and D3(BJ) (159 atoms): 422 s on 16 vCPUs (AMD EPYC).", "relaxations with a learned potential, and not DFT (159 atoms): 45 s on one shared H100.", "checks of the proposed structures with the learned potential PET-MAD and D3(BJ) (159 atoms): 42 s on 8 vCPUs (Intel Xeon).", "search for adsorbed complexes with the learned potential PET-MAD and D3(BJ), 2 runs (159 atoms): 640 to 1,707 s each on 16 vCPUs (AMD EPYC, Intel Xeon).", "single points of a molecule or a capped cluster in HSE06-D3(BJ), ωB97M-V, r²SCAN+rVV10, in a triple-zeta basis, in PySCF, 6 runs (2 to 19 atoms): 10 to 171 s each on 8 vCPUs (AMD EPYC).", "CCSD(T) of a molecule or a capped cluster in a triple-zeta basis, with MP2 in a quadruple-zeta one, in PySCF, 5 runs (17 to 19 atoms): 359 to 615 s each on 16 vCPUs (AMD EPYC, Intel Xeon).", "CCSD(T) of a molecule or a capped cluster in a triple-zeta basis, with MP2 in a quadruple-zeta one, in PySCF (2 atoms): 10 s on 8 vCPUs (AMD EPYC)."]}